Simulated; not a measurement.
{"formula": "CaP2O6", "space_group": "C2/c", "property": "relaxed structure and formation energy", "method": {"name": "r²SCAN", "program": "dft", "known_error": "On oxides and halides in our tests, it missed measured formation enthalpies by 0.07 eV per atom and volumes by 1% on average. Its competing phases and elements may have used any of our builds. Put on one zero, their energies agreed within 0.13 meV per atom in nine of ten, but about one magnetic run in fifty ended in another state."}, "notes": ["A learned potential took the relaxation's first steps, and DFT finished it. No distortion of lower symmetry was looked for, except any that an order of spins or orbitals brings, so the crystal may be unstable against one.", "The hull is built from a list of measured and predicted phases of these elements, in the same method. Most of those were relaxed by a learned potential and then loosely by DFT, which in a few left the potential's cell as it was.", "A label such as O1 counts that element's sites, in the structure's order.", "The formation energy is relative to fcc Ca, black P (measured enthalpies usually start from red P or else from white P, which lies higher) and O₂ molecules.", "The gap in r²SCAN is typically 20 to 30% too narrow, by our tests."], "values": {"formation_energy_eV_per_atom": -2.706, "energy_above_hull_meV_per_atom": 15, "cohesive_energy_eV_per_atom": 5.58, "band_gap_eV": 6.42, "gap_is_direct": false, "least_direct_gap_eV": 6.43, "density_g_per_cm3": 2.71, "volume_Å3_per_atom": 13.49, "magnetic_order": "none", "dimensions_of_bonding": 3, "is_polar": false, "nearest_neighbours_Å": {"P–O": 1.48, "Ca–O": 2.24}, "neighbours": {"Ca": "6 O (2 at 2.24, 2 at 2.35 and 2 at 2.45 Å) [CaO₆ octahedron, angles 72 to 110°]", "P": "4 O at 1.48 to 1.61 Å", "O1": "1 P at 1.50 Å and 2 Ca at 2.35 and 2.45 Å", "O2": "1 P at 1.48 Å and 1 Ca at 2.24 Å", "O3": "2 P at 1.60 and 1.61 Å (135° apart)"}, "shortest_distances_of_other_pairs_Å": {"Ca–Ca": 3.55}, "lowest_mixture_of_other_formulas": [{"formula": "Ca4P6O19", "space_group": "P-1", "share_of_atoms": 0.537, "formation_energy_eV_per_atom": -2.828, "structure_is_from": "the Materials Project"}, {"formula": "Ca2P6O17", "space_group": "P2_1", "share_of_atoms": 0.463, "formation_energy_eV_per_atom": -2.564, "structure_is_from": "the Materials Project"}], "energy_above_that_mixture_meV_per_atom": -1}, "measured": ["Measured on Ca(PO3)2 (tetragonal): density 2.82 g/cm³.", "Measured on Ca(PO3)2 (phase not stated): density 2.82 g/cm³ (298 K).", "Measured on Ca(PO3)2 (amorphous): formation enthalpy -587 kcal/mol, or -2.828 eV/atom (298 K).", "Measured on Ca(PO3)2 (amorphous): formation enthalpy -587 kcal/mol (298 K, glassy).", "Measured on Ca(PO3)2 (amorphous): formation enthalpy -587 kcal/mol (298 K).", "Measured on CaP2O6 (Cc): volume 13.07 Å³/atom (296 K, diffraction)."], "structure": {"cell": {"a": 10.426, "b": 9.723, "c": 4.954, "beta": 104.77}, "sites": [["Ca", "4e", 0, 0.1305, 0.25], ["P", "8f", 0.2189, 0.4163, 0.224], ["O", "8f", 0.1328, 0.0698, 0.6929], ["O", "8f", 0.1581, 0.278, 0.2042], ["O", "8f", 0.1589, 0.4935, 0.935]], "relaxed_in": "r²SCAN", "before_relaxation": {"source": "a calculated one from the Alexandria database", "space_group": "C2/c", "cell": {"a": 10.487, "b": 9.924, "c": 5.009, "beta": 105.09}, "sites": [["Ca", "4e", 0, 0.1319, 0.25], ["P", "8f", 0.2173, 0.4173, 0.2262], ["O", "8f", 0.1337, 0.069, 0.6893], ["O", "8f", 0.1554, 0.2813, 0.2029], ["O", "8f", 0.157, 0.4947, 0.9383]]}}, "notes_on_the_results": {"notes": ["Through its 6 O, Ca shares edges with 2 Ca, and corners with 6 P. Through its 4 O, P shares corners with 3 Ca and 2 P (P–O–P 135°).", "The crystal lies 15 meV per atom above another structure of this formula, a measured one (COD 4000621) in space group Cc. That structure has a formation energy of −2.721 eV per atom and 13.1 Å³ per atom, and is listed with 36 atoms in its primitive cell. On its own mesh of k-points, that structure's gap is 6.5 eV in r²SCAN.", "No moments survive from a start with parallel spins.", "The band gap is indirect, from the zone-boundary point k = (1, 0, 0) to Γ. The least direct gap lies at Γ. Here k is in the reciprocal axes of the conventional cell."]}, "run_times": {"relaxation_and_ground_state": ["The learned potential PET-MAD, first guess at the structure, which DFT may not use (18 atoms): 14 s on 4 vCPUs (AMD EPYC).", "r²SCAN single point (18 atoms, 40 k-points, spin-polarised): 12 s on 4 vCPUs (AMD EPYC).", "r²SCAN single point (18 atoms, 168 k-points): 8 s on 16 vCPUs (AMD EPYC).", "r²SCAN relaxation (18 atoms, 40 k-points, 9 steps): 11 s on 16 vCPUs (AMD EPYC).", "r²SCAN single point with band energies (18 atoms, 40 k-points, bands at 96 k-points): 8 s on 16 vCPUs (AMD EPYC).", "r²SCAN single point with band energies (18 atoms, 40 k-points, bands at 10 k-points): 12 s on 4 vCPUs (AMD EPYC).", "Together these used 9.7 vCPU-minutes."]}}